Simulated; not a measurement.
{"formula": "La2CoAl4Ge2", "space_group": "I4/mmm", "property": "electric field gradients and quadrupole couplings", "method": {"name": "r²SCAN", "program": "dft", "known_error": "In our tests on 74 crystals, none a known magnet or with a U, 83 quadrupole couplings lay typically 10% from the measured ones, but small ones can be far off, and in four salts with nearly degenerate d orbitals Fe's Mössbauer splittings were mostly 1.6 to 3 times too large."}, "notes": ["The gradients are for atoms at rest. Vzz is the tensor's principal value of largest size. A coupling is the size of eQVzz/h, for the isotope's tabulated quadrupole moment Q (Stone, IAEA, INDC(NDS)-0833, 2021).", "The gradients are those of the magnetic state, whose order, uneven filling of the orbitals or slight distortion can give a site a gradient or an asymmetry that the structure's symmetry forbids. Where it makes a site's atoms differ, the largest is given. An NQR line leaves out the hyperfine field of that order, which would split it.", "The remaining notes are on the crystal's structure and ground state.", "r²SCAN puts the magnetic metals Cr, Fe and Co too low in energy beside many of their compounds, so one that has been made can seem unstable, most of all where that element is among its competing phases."], "caution": "Some of these results are doubtful; see the notes after them.", "values": {"sites": {"La": {"Vzz_1e21_V_per_m2": 5.52, "asymmetry": 0.0, "isotope": "139La", "quadrupole_coupling_size_MHz": 27.5, "highest_NQR_line_MHz": 5.89}, "Co": {"Vzz_1e21_V_per_m2": 0.94, "asymmetry": 0.0, "isotope": "59Co", "quadrupole_coupling_size_MHz": 9.52, "highest_NQR_line_MHz": 2.04}, "Al": {"Vzz_1e21_V_per_m2": 3.81, "asymmetry": 0.75, "Vzz_axis": "at right angles to c", "isotope": "27Al", "quadrupole_coupling_size_MHz": 13.5, "highest_NQR_line_MHz": 3.72}, "Ge": {"Vzz_1e21_V_per_m2": 1.37, "asymmetry": 0.0, "isotope": "73Ge", "quadrupole_coupling_size_MHz": 6.5, "highest_NQR_line_MHz": 1.08}}}, "structure": {"cell": {"a": 4.222, "c": 20.309}, "sites": [["La", "4e", 0, 0, 0.1833], ["Co", "2a", 0, 0, 0], ["Al", "8g", 0, 0.5, 0.0623], ["Ge", "4e", 0, 0, 0.3484]], "relaxed_in": "r²SCAN", "starting_structure": "a guess, made by putting other elements into another crystal's structure, and relaxing or resizing it with learned potentials"}, "ground_state": {"method": "r²SCAN", "program": "dft", "energy_above_hull_meV_per_atom": 33, "magnetic_order": "ferromagnetic", "kind_of_order_is_decided_in_this_method": false}, "notes_on_the_results": {"notes": ["By Löwdin's projections, Al's p orbital along the axis of Vzz holds 0.55 electrons, and the two across it 0.77 each on average. These counts move charge from anions to cations, so they compare only between sites with like neighbours, and to about 0.03 electron. In our tests such counts followed large changes of a gradient, but not always those of about 10%.", "At La, Co and Ge, a coarser mesh of k-points may change the gradient by up to a quarter, or by 0.04 × 10²¹ V/m² where it is small.", "The remaining notes are on the crystal's structure and ground state.", "The magnetic order is undecided, since a rougher run with opposed spins, which are slight within the atomic spheres, ended near or below parallel spins and wasn't followed up. DFT often gives a metal weak moments that the real one lacks, so this one's may not be real."]}, "run_times": {"this_property": ["r²SCAN single point with electric field gradients, 2 runs (9 atoms, spin-polarised): 30 s (1,125 k-points) and 46 s (2,304 k-points) on 16 vCPUs (AMD EPYC).", "r²SCAN single point (9 atoms, 576 k-points, spin-polarised): 24 s on 16 vCPUs (AMD EPYC).", "Together these used 27 vCPU-minutes."]}}